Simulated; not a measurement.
{"material": "amorphous Sb₂₆S₃₇Se₃₇", "nominal_atomic_percent": {"S": 37.0, "Sb": 26.0, "Se": 37.0}, "how_its_cells_were_made": "A learned potential (a NEP) cooled 6 melts of about 100 atoms (starting temperature 1200 K) at 0.7 K/ps, under 0.3 GPa, and another, PET-MAD, annealed them. VASP, in r²SCAN+rVV10 without spin, then relaxed each glass's atoms and volume at 0 K. The melts were cooled under a load, which was chosen to bring six trial glasses near their measured densities. So fast a quench leaves more disorder than a real glass has, and the composition may really crystallise or unmix.", "cell": "Number 4 of 6. One cell's values scatter about the glass's.", "atoms_in_the_cell": {"S": 37, "Sb": 26, "Se": 37}, "structure": {"method": "A learned potential's quench, last relaxed in r²SCAN+rVV10 by our DFT code.", "cubic_cell_side_angstrom": 14.23, "positions_angstrom": {"S": [[8.19, 3.49, 2.2], [3.56, 5.63, 5.74], [11.83, 11.75, 9.12], [7.61, 10.12, 0.56], [6.61, 13.06, 9.15], [2.15, 13.58, 4.55], [12.47, 3.77, 8.6], [0.67, 1.24, 8.01], [2.99, 9.09, 10.84], [0.67, 7.22, 6.46], [0.21, 8.82, 0.92], [0.37, 5.05, 3.91], [11.62, 6.25, 5.52], [8.93, 13.51, 11.79], [4.77, 5.76, 10.97], [0.21, 2.75, 11.69], [13.93, 8.81, 7.31], [12.53, 11.56, 5.02], [7.38, 13.37, 2.63], [7.84, 1.13, 11.82], [3.02, 6.52, 13.9], [2.99, 3.9, 1.99], [3.74, 0.65, 13.99], [2.94, 10.35, 9.22], [7.77, 4.37, 9.3], [11.88, 0.64, 12.86], [13.23, 5.83, 13.21], [5.67, 4.21, 11.95], [1.9, 4.63, 9.0], [9.08, 12.87, 6.53], [1.81, 12.11, 0.99], [2.68, 0.22, 2.79], [4.08, 9.2, 1.4], [9.97, 0.87, 9.02], [12.88, 13.9, 2.07], [10.0, 9.31, 7.34], [9.75, 6.88, 13.57]], "Sb": [[6.9, 9.18, 2.71], [10.11, 5.23, 7.23], [4.21, 12.71, 0.86], [1.29, 10.37, 13.57], [7.83, 9.08, 6.31], [13.22, 11.53, 2.64], [9.1, 5.83, 11.27], [6.06, 5.93, 8.81], [1.27, 2.75, 3.3], [0.44, 10.86, 5.99], [12.81, 4.56, 11.01], [12.24, 4.48, 3.84], [3.14, 0.43, 8.5], [5.52, 2.03, 0.77], [5.68, 0.07, 11.08], [9.16, 6.36, 3.7], [2.67, 6.67, 7.85], [9.5, 11.06, 9.02], [11.73, 13.86, 7.81], [5.64, 9.25, 13.59], [13.92, 14.01, 14.03], [11.17, 5.15, 0.23], [12.09, 8.93, 0.16], [7.91, 0.46, 7.78], [0.35, 3.76, 7.32], [1.15, 4.79, 0.48]], "Se": [[1.39, 9.57, 3.96], [10.52, 3.62, 11.7], [13.83, 2.69, 1.28], [13.47, 0.52, 9.54], [4.67, 2.1, 9.71], [12.64, 6.84, 9.66], [7.81, 8.78, 11.43], [9.21, 0.32, 3.62], [3.13, 2.15, 6.19], [10.25, 13.43, 13.47], [1.97, 3.74, 12.45], [2.35, 13.55, 10.86], [6.95, 3.15, 3.93], [10.02, 9.62, 11.19], [6.93, 6.67, 2.25], [1.39, 7.6, 10.6], [12.11, 2.37, 5.5], [10.96, 10.71, 1.7], [5.08, 1.65, 3.31], [13.42, 8.59, 10.96], [4.68, 11.01, 4.42], [9.84, 1.74, 2.02], [4.67, 3.91, 6.54], [4.7, 11.47, 12.77], [3.39, 9.18, 5.16], [3.78, 7.01, 1.62], [6.77, 8.51, 9.3], [7.86, 5.95, 5.98], [9.28, 9.02, 4.04], [11.83, 6.98, 2.02], [3.98, 12.94, 5.62], [13.32, 11.62, 12.96], [7.25, 14.19, 0.65], [7.33, 5.19, 13.06], [1.32, 11.8, 9.67], [7.29, 11.73, 5.78], [9.87, 3.02, 5.81]]}}, "density": {"method": "The volume that VASP's r²SCAN+rVV10 gave after the learned potential's quench.", "known_error": "It was about 4% under the measured density in 32 chalcogenide glasses and films.", "g_per_cm3": 4.19}, "thermal_conductivity": {"method": "Calculated by the harmonic theory of Allen and Feldman, in r²SCAN+rVV10 without spin, by our plane-wave PAW DFT code. That relaxed the cell's atoms again at its volume, to 0.003 eV/Å, and found its force constants by perturbation theory, at 300 eV and Γ. They were interpolated to 4×4×4 wavevectors. The long-ranged forces of the Born charges are left out in this cell, where the filled and empty levels at that k-point, which may be a defect's, lie within 0.5 eV, and the levels there are smeared by 0.05 eV. A mode's diffusivity sums its couplings to the others by the heat flux, and we gave that sum's delta function a Gaussian's standard deviation of 0.41 meV, which is four spacings of the lower half of the modes. The modes have Bose–Einstein statistics, and the structure is frozen at every temperature. Anharmonicity, the long free paths of sound waves, any electrons' heat and a film's interfaces are left out.", "known_error": "It usually reads low, and it failed its check on changes. For about 35 chalcogenide glasses and films at room temperature, it gave a median of about 0.75 of the measured value, and 0.6 to 1.15 for eight in ten. Most bulk selenides read about 0.7, as did Ge₂Sb₂Te₅, the best-measured film, while one laboratory's films and two Te-rich glasses mostly read high. It followed the changes among bulk Ge–Ga–Se glasses, but among like tellurides it did worse than assuming none. Other temperatures are unchecked, and many such glasses soften or crystallise below 600 K.", "at_300_k_w_per_m_k": 0.148, "along_x_y_and_z_at_300_k_w_per_m_k": [0.153, 0.143, 0.148], "by_temperature_w_per_m_k": {"100 K": 0.137, "150 K": 0.143, "200 K": 0.146, "250 K": 0.148, "300 K": 0.148, "400 K": 0.149, "500 K": 0.15, "600 K": 0.15}}, "run_times": ["r²SCAN+rVV10 relaxation, perturbation theory and Allen–Feldman sums in our DFT code (100 atoms): 839 s on 16 vCPUs (AMD EPYC)."]}